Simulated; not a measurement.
{"formula": "CsHSeO4", "space_group": "P2_1/c", "property": "Bader charges", "method": {"name": "r²SCAN, with Bader's analysis of the density", "program": "our DFT code", "known_error": "In our tests on over 100 crystals, our DFT code's and VASP's mean charges of an element differed by 0.01 e in the median, and by about 0.3 e at most, in perchlorates, where our DFT code's match a calculation with all the electrons."}, "notes": ["Sites are numbered by element in the order of the structure's list, and are given only where an element's atoms differ by 0.05 e or more.", "A Bader charge is not an oxidation state: in a salt it's usually smaller, and in an alloy it also counts how the atoms share the space.", "Our own script averages the atoms' charges, and gives any maximum of the density on a bond between two like atoms of a non-metal or metalloid to those atoms.", "The remaining notes are on the crystal's structure and ground state.", "The gap in r²SCAN is typically 20 to 30% too narrow, by our tests."], "structure": {"cell": {"a": 8.008, "b": 8.534, "c": 7.765, "beta": 111.24}, "sites": [["Cs", "4e", 0.2082, 0.1285, 0.2075], ["H", "4e", 0.3915, 0.7065, 0.9656], ["Se", "4e", 0.2548, 0.627, 0.2237], ["O", "4e", 0.1097, 0.734, 0.6396], ["O", "4e", 0.1779, 0.0177, 0.8078], ["O", "4e", 0.3516, 0.5671, 0.0817], ["O", "4e", 0.4358, 0.7097, 0.4003]], "relaxed_in": "r²SCAN", "starting_structure": "a calculated one from the Materials Project"}, "values": {"mean_charges_e": {"Cs": 0.93, "H": 0.65, "Se": 2.93, "O": -1.13}, "charges_of_unlike_sites_e": {"O1": -1.11, "O2": -1.1, "O3": -1.13, "O4": -1.16}, "mean_basin_volumes_Å3": {"Cs": 36.4, "H": 1.4, "Se": 9.0, "O": 18.8}}, "ground_state": {"method": "r²SCAN", "program": "our DFT code", "energy_above_hull_meV_per_atom": 0, "magnetic_order": "none"}, "run_times": {"this_property": ["Our DFT code, r²SCAN single point with Bader charges (28 atoms, 72 k-points): 18 s on 16 vCPUs (AMD EPYC)."]}}